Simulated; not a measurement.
{"formula": "Tl2AgCaBr5", "space_group": "Cmc2_1", "property": "spin–orbit splittings at the band edges", "method": {"name": "r²SCAN with spin–orbit coupling", "program": "dft", "known_error": "In our tests on 11 semiconductors with no atom heavier than tellurium, r²SCAN's split-off energies were typically 5% under the measured ones (in Carrier and Wei, arXiv:cond-mat/0403409), while its gaps are usually too narrow, and its spin splittings have had only one test against measurement (Sakano et al., arXiv:1205.3005)."}, "notes": ["The bands, and so the gap, were made self-consistent with spin–orbit coupling, with no atom moved.", "Coordinates of k are in the reciprocal axes of the conventional cell.", "The remaining notes are on the crystal's structure and ground state.", "r²SCAN+rVV10 puts Cu's and Ag's filled d levels too high, so such a compound's gap is typically 1 to 2 eV too narrow, and can close.", "With spin–orbit coupling a gap in r²SCAN+rVV10 is usually too narrow, so it needn't be nearer the real one than the gap without."], "caution": "The crystal's structure or ground state is in some doubt; see the notes after the results.", "values": {"r²SCAN_gap_without_the_coupling_eV": 3.16, "r²SCAN_gap_with_the_coupling_eV": 2.82, "valence_top_at": "near k = (0.03, 0.03, 0)", "conduction_bottom_at": "near k = (0.47, 0.03, 0)", "valence_spin_splitting_meV": 10, "valence_spin_splitting_coefficient_α_eV_Å": 0.13, "conduction_spin_splitting_meV": 30}, "structure": {"cell": {"a": 4.324, "b": 18.632, "c": 13.75}, "sites": [["Tl", "4a", 0, 0.1091, 0], ["Tl", "4a", 0, 0.1299, 0.3728], ["Ag", "4a", 0, 0.4765, 0.2381], ["Ca", "4a", 0, 0.2049, 0.6732], ["Br", "4a", 0, 0.052, 0.6342], ["Br", "4a", 0, 0.287, 0.0316], ["Br", "4a", 0, 0.3089, 0.3143], ["Br", "4a", 0, 0.3597, 0.6833], ["Br", "4a", 0, 0.4932, 0.9216]], "relaxed_in": "r²SCAN+rVV10", "starting_structure": "a calculated one from the Alexandria database"}, "ground_state": {"method": "r²SCAN+rVV10", "program": "dft", "energy_above_hull_meV_per_atom": 13, "magnetic_order": "none"}, "notes_on_the_results": {"notes": ["Without the coupling, neither edge is a threefold level that lies clear of the other bands, so no split-off energy is given.", "Spins at the valence edge: the band's two branches lie 9.8 meV apart. The edge lies 0.041 Å⁻¹ from Γ, where time reversal makes them meet, and 3.7 meV higher than the band there. Near Γ they part by 2αk, with a linear coefficient α of 0.13 eV Å along [1 0 0] and next to nothing across it. The spins keep mostly to one axis, along [0 1 0]. Their component along it makes up 100% of their squared length, with each direction of k weighted by its splitting squared. Rashba's pattern makes up 44% of the spins' squared length, with the same weights.", "Spins at the conduction edge: the band's two branches lie 30 meV apart. The edge lies 0.164 Å⁻¹ from the zone-boundary point k = (0.5, 0.5, 0), where time reversal makes them meet, and 18 meV lower than the band there. The mean of the two branches is lower at the edge too, and without the coupling the edge already lies 0.16 Å⁻¹ from that point. So it has been moved by something besides the splitting, and no linear coefficient describes it. Close to that point the band's branches part by 2αk, with α of 0.19 eV Å roughly along [1 0 0], 0.11 along [0 0 1], and next to nothing at right angles to both, which doesn't count as the edge's.", "The remaining notes are on the crystal's structure and ground state.", "The crystal's relaxation moved far from the starting structure."]}, "run_times": {"this_property": ["r²SCAN single point, 2 runs (18 atoms): 25 s (20 k-points) and 59 s (80 k-points) on 4 vCPUs (Intel Xeon).", "r²SCAN single point with band energies, 2 runs (18 atoms, 20 k-points): 11 s (bands at 24 k-points) and 17 s (bands at 54 k-points) on 16 vCPUs (AMD EPYC).", "r²SCAN single point with band energies, 2 runs (18 atoms, 20 k-points, bands at 14 k-points): 42 to 47 s each on 4 vCPUs (Intel Xeon).", "r²SCAN+SOC single point with band energies (18 atoms, 20 k-points, with a search for the band edges over many further k-points): 84 s on 16 vCPUs (AMD EPYC).", "Together these used 41 vCPU-minutes."]}}